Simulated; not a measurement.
{"formula": "ScMoO4", "space_group": "Pbcn", "property": "electronic permittivity and Born charges", "method": {"name": "HSE06 perturbation theory, with the ions held, on the structure from r²SCAN+U (U = 2.7 eV on Mo), in its magnetic order", "program": "dft", "known_error": "In our tests of HSE06 on 15 magnetic insulators, beside four in which it gave no value or didn't finish, the electronic permittivity was typically 6% from the measured one, and no crystal's mean error was much over 10%, except in two compounds of Eu, whose values were 20 and 51% too high, but no tested crystal had a moment on a 4d or 5d metal."}, "notes": ["The indices and the reflectance, at normal incidence, hold well below the gap and above the vibrations, and the polarisability is by Clausius and Mossotti's relation. A single permittivity is a mean over directions, and the single index and the reflectance follow from the mean electronic permittivity. The principal indices are listed lowest first, and the birefringence is their spread.", "Tensors have x along a and y in the plane of a and b, and a Born tensor is that of the atom at its site's listed position, with a row for each direction of the field. An element's sites are numbered in the structure's order.", "The structure's stability wasn't tested in HSE06.", "The remaining notes are on the crystal's structure and ground state.", "The gap in r²SCAN+U may be too narrow, but a U on Mo or W can also open a gap in a crystal that is really a metal.", "r²SCAN+U can choose the wrong magnetic order, or give one to a crystal that really has none.", "A U can give moments to a compound with one d electron that really has none, as it does the metal SrVO₃, and VO₂, whose ions really pair."], "caution": "Some of these results are doubtful; see the notes after them.", "structure": {"cell": {"a": 4.747, "b": 5.75, "c": 10.144}, "sites": [["Sc", "4a", 0, 0, 0], ["Mo", "4c", 0, 0.3385, 0.25], ["O", "8d", 0.2041, 0.281, 0.0925], ["O", "8d", 0.2389, 0.0553, 0.3263]], "relaxed_in": "r²SCAN+U (U = 2.7 eV on Mo)", "starting_structure": "a calculated one from the Alexandria database"}, "values": {"electronic_permittivity": 6.04, "refractive_index": 2.46, "principal_refractive_indices": [2.315, 2.471, 2.579], "birefringence": 0.264, "reflectance_below_the_gap": 0.178, "electronic_polarisability_Å3_per_formula_unit": 10.4, "electronic_permittivity_tensor": [[6.11, 0, 0], [0, 6.65, 0], [0, 0, 5.36]], "born_charges_e": [{"site": "Sc", "mean": 4.45, "tensor": [[4.16, -1.41, -0.27], [0.56, 3.76, -0.28], [0.95, 0.45, 5.43]]}, {"site": "Mo", "mean": 6.54, "tensor": [[6.21, 0, 0.29], [0, 7.02, 0], [-0.86, 0, 6.39]]}, {"site": "O1", "mean": -2.74, "tensor": [[-2.31, -0.49, 1.12], [-0.35, -2.25, -0.57], [1.21, -0.45, -3.67]]}, {"site": "O2", "mean": -2.75, "tensor": [[-2.88, 1.73, 0.91], [1.79, -3.14, -0.56], [0.73, -0.13, -2.24]]}]}, "ground_state": {"method": "r²SCAN+U", "program": "dft", "energy_above_hull_meV_per_atom": 37, "magnetic_order": "antiferromagnetic"}, "notes_on_the_results": {"notes": ["Where the gap without exact exchange is narrow or closed, as it is here, HSE06's electronic permittivity can be far off."]}, "run_times": {"this_property": ["HSE06 single point (24 atoms, 36 k-points, spin-polarised): 5.3 min on 16 vCPUs (AMD EPYC).", "HSE06 DFPT permittivity and Born charges with their ground state (24 atoms, 36 k-points, spin-polarised): 62 min on 32 vCPUs (AMD EPYC).", "Together these used 34 vCPU-hours."]}}